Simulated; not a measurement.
{"reaction": "GaBr3(SMe2) → GaBr3 + Me2S", "what": "Loss of SMe2 from tribromo(dimethyl sulfide)gallium as a neutral molecule, in the gas", "ligands": {"SMe2": "dimethyl sulfide"}, "about": "Each species is calculated as one uncharged molecule in vacuum, in its lowest form found, whatever its form in a real solid, liquid or vapour. Molecules are chosen to fill series, and some have never been made.", "series": ["Loss of SMe2 from MBr3(SMe2) as a neutral molecule, in the gas", "Loss of L from GaBr3L as a neutral molecule, in the gas", "Loss of SMe2 from Ga(SMe2)Z3 as a neutral molecule, in the gas"], "method": {"program": "The DFT code, in Gaussian basis sets, with all electrons and scalar relativity (X2C).", "structures": "Shapes, conformers and spins were searched with the learned potential OrbMol-v2. The lowest few of each spin were then relaxed in PBE0-D3(BJ), which also gave the harmonic vibrations. That used x2c-TZVPPall on C and H, and the energies' basis on other atoms.", "energies": "Single points on those structures, each with a search for lower electronic states, in x2c-TZVPPall (quadruple zeta from K on) with added diffuse functions, and with no counterpoise correction. Open shells are unrestricted, and so is a singlet where that lowers it. Each species has the spin that is lowest in ωB97M-V, which is the main method. ωB97M(2) is a double hybrid.", "CCSD(T)": "On restricted Hartree–Fock orbitals, in x2c-TZVPPall, plus MP2's change on going to x2c-QZVPPall with added diffuse functions. Hf to Hg instead have cc-pwCVTZ-PP and cc-pwCVQZ-PP, with core potentials. The valence is correlated, with any shells just under it, and the rest is frozen. It isn't extrapolated to a complete basis.", "thermal_terms": "An ideal gas at 1 bar, of rigid rotors with PBE0-D3(BJ)'s unscaled harmonic vibrations. The entropy of modes under about 100 cm⁻¹ is damped by Grimme's formula. Only one conformer counts, so entropies and free energies of floppy molecules are rough. All the methods share these terms, and the spin–orbit shift.", "charges_and_bond_orders": "Intrinsic charges and spin populations come from the DFT code's own form of intrinsic atomic orbitals, and bond orders are Wiberg–Mayer indices in similar orbitals.", "spin_orbit_coupling": "Only degenerate radicals' first-order lowering is counted, from their PBE0 orbitals, or for a free atom from the DFT code's built-in PBE atom."}, "check_against_measurements": "On 25 measured binding enthalpies of neutral ligands (mostly CO on transition metals, and amines and ethers on group 13), ωB97M-V is off by a mean of 13 kJ/mol (12%), and misses the marks that were set beforehand. Its changes between like molecules are 52% off, and 23 of the 27 clear ones have the right sign. The other methods' mean errors are PBE0-D3(BJ) 14% (a miss), r²SCAN-D4 17% (a miss), ωB97M(2) 27% (a miss), CCSD(T) 9.9% on 18. CCSD(T)'s leaves out 2 cases with a free Cu atom or opposed spins, withheld by a rule made after this check showed that such values can be far off.", "check_of_the_search": "Of 139 random reactions that were searched again, with 2.5 times the effort and other random starts, 0 of 263 species and 2 of 32 saddles came out over 4 kJ/mol lower. The largest fall in a barrier was 41 kJ/mol (13%). The reaction enthalpies moved by a mean of 0.1 kJ/mol (0.04%). That leaves out 1 whose repeat hadn't ended.", "products_less_reactants": {"enthalpy_at_298_K_kJ_per_mol": {"ωB97M-V": 104.7, "PBE0-D3(BJ)": 110.7, "r²SCAN-D4": 108.5, "ωB97M(2)": 107.5, "CCSD(T)": 107.3}, "agreement": "The 5 values agree on its sign. They span 6 kJ/mol, or 6% of ωB97M-V's.", "its_parts_kJ_per_mol": {"ωB97M-V electronic energy": 111.3, "spin–orbit shift": 0.0, "PBE0-D3(BJ) zero-point energy": -5.5, "heating to 298 K": -1.1}, "PBE0-D3(BJ)_entropy_at_298_K_J_per_mol_K": 158, "ωB97M-V_Gibbs_energy_at_1_bar_kJ_per_mol": {"298 K": 58, "500 K": 24, "700 K": -10}, "D3(BJ)_dispersion's_part_of_PBE0's_value_kJ_per_mol": 22.0}, "the_broken_bond_in_PBE0-D3(BJ)": {"ligand": "SMe2", "distances_Å": {"Ga–S": 2.415}, "bond_order": 0.54, "relaxed_force_constant_N_per_m": 86, "ligand's_intrinsic_charge_e": 0.39, "ligand's_Bader_charge_e": 0.2, "electronic_energy_to_part_the_unrelaxed_fragments_kJ_per_mol": 148, "their_relaxation_afterwards_kJ_per_mol": {"the rest": -28, "the ligand": -2}}, "ceilings_on_the_rate": {"method": "A rough ceiling, as no path was searched: the equilibrium constant, times the rate at which the two products would rejoin if every collision of hard spheres 5 Å across did so, and at most kT/h. A barrier to rejoining, a change of spin or the need to line up makes the real rate lower, perhaps by powers of ten. It's the forward rate alone, in the high-pressure limit, so a small molecule at a reactor's pressure can be far slower, and a surface far faster. The rates aren't checked against measurements, and an error of 10 kJ/mol changes one 8-fold at 300 °C. The methods share their entropies, whose error can be tenfold too, and isn't in the spread.", "200 °C": {"log10_of_the_rate_per_s": {"ωB97M-V": 6.6, "PBE0-D3(BJ)": 6.0, "r²SCAN-D4": 6.2, "ωB97M(2)": 6.3, "CCSD(T)": 6.3}, "spread_across_methods_in_powers_of_ten": 0.7, "in_ωB97M-V": {"set_by": "the products' parting", "ΔH_kJ_per_mol": 102, "log10_of_the_prefactor_of_exp(−ΔH/RT)_per_s": 17.9}}, "300 °C": {"log10_of_the_rate_per_s": {"ωB97M-V": 8.6, "PBE0-D3(BJ)": 8.1, "r²SCAN-D4": 8.3, "ωB97M(2)": 8.4, "CCSD(T)": 8.4}, "spread_across_methods_in_powers_of_ten": 0.5, "in_ωB97M-V": {"set_by": "the products' parting", "ΔH_kJ_per_mol": 100, "log10_of_the_prefactor_of_exp(−ΔH/RT)_per_s": 17.8}}, "400 °C": {"log10_of_the_rate_per_s": {"ωB97M-V": 10.1, "PBE0-D3(BJ)": 9.6, "r²SCAN-D4": 9.8, "ωB97M(2)": 9.8, "CCSD(T)": 9.9}, "spread_across_methods_in_powers_of_ten": 0.5, "in_ωB97M-V": {"set_by": "the products' parting", "ΔH_kJ_per_mol": 99, "log10_of_the_prefactor_of_exp(−ΔH/RT)_per_s": 17.7}}}, "species": [{"species": "GaBr3(SMe2)", "name": "tribromo(dimethyl sulfide)gallium", "formula": "C2H6Br3GaS", "spin": "singlet", "starts_relaxed": {"by the learned potential": 32, "by DFT, until clearly higher": 1}, "in_PBE0-D3(BJ)": {"bonds_to_the_centre": [{"ligand": "Br", "count": 1, "distances_Å": {"Ga–Br": 2.31}, "bond_order": 0.89, "relaxed_force_constant_N_per_m": 171, "ligand's_intrinsic_charge_e": -0.3}, {"ligand": "Br", "count": 2, "distances_Å": {"Ga–Br": 2.295}, "bond_order": 0.93, "relaxed_force_constant_N_per_m": 185, "ligand's_intrinsic_charge_e": -0.28}, {"ligand": "SMe2", "count": 1, "distances_Å": {"Ga–S": 2.415}, "bond_order": 0.54, "relaxed_force_constant_N_per_m": 86, "ligand's_intrinsic_charge_e": 0.39}], "angles_degrees": {"Br–Ga–Br": [115, 118], "Br–Ga–S": [101, 103]}, "centre's_charge_e": {"intrinsic": 0.48, "Bader": 1.41}, "dipole_moment_D": 6.15, "highest_filled_level_eV": -7.93, "orbital_gap_eV": 6.56, "zero_point_energy_kJ_per_mol": 211.4, "entropy_at_298_K_J_per_mol_K": 480, "strongest_harmonic_infrared_bands_[cm⁻¹,km/mol]": [[278, 21], [309, 53], [321, 55], [1004, 19], [1462, 17]], "atoms_Å": "Ga 0.000 0.000 0.000; Br 0.960 1.960 -0.758; Br -2.115 -0.416 -0.787; Br 0.473 -0.537 2.181; C 1.114 -1.123 -2.867; S 1.264 -1.692 -1.171; C 2.945 -1.203 -0.775; H 1.376 -0.067 -2.929; H 0.073 -1.263 -3.152; H 1.759 -1.728 -3.502; H 3.638 -1.812 -1.353; H 3.082 -1.390 0.289; H 3.082 -0.142 -0.984"}}, {"species": "GaBr3", "name": "gallium tribromide", "formula": "Br3Ga", "spin": "singlet", "starts_relaxed": {"by the learned potential": 16, "by DFT, until clearly higher": 3}, "in_PBE0-D3(BJ)": {"bonds_to_the_centre": [{"ligand": "Br", "count": 3, "distances_Å": {"Ga–Br": 2.251}, "bond_order": 1.05, "relaxed_force_constant_N_per_m": 221, "ligand's_intrinsic_charge_e": -0.2}], "angles_degrees": {"Br–Ga–Br": [120]}, "centre's_charge_e": {"intrinsic": 0.61, "Bader": 1.4}, "dipole_moment_D": 0.0, "highest_filled_level_eV": -8.67, "orbital_gap_eV": 6.29, "zero_point_energy_kJ_per_mol": 7.2, "entropy_at_298_K_J_per_mol_K": 355, "strongest_harmonic_infrared_bands_[cm⁻¹,km/mol]": [[111, 4], [349, 129]], "atoms_Å": "Ga 0.000 0.000 0.000; Br 0.598 -1.378 -1.676; Br -0.030 2.226 -0.329; Br -0.569 -0.849 2.005"}}, {"species": "Me2S", "name": "dimethyl sulfide", "formula": "C2H6S", "smiles": "CSC", "spin": "singlet"}], "run_times": ["search over shapes, conformers and spins, with the learned potential OrbMol-v2, 3 runs (4 to 13 atoms): 14 to 36 s each on 4 vCPUs (AMD EPYC, Intel Xeon).", "PBE0-D3(BJ) relaxations and vibrations, in the DFT code (13 atoms): 325 s on 8 vCPUs (AMD EPYC).", "single points in four functionals, with PBE0's charges and bond orders, in the DFT code (13 atoms): 153 s on 8 vCPUs (AMD EPYC).", "PBE0-D3(BJ) relaxations and vibrations, in the DFT code, 2 runs (4 to 9 atoms): 12 to 244 s each on 4 vCPUs (AMD EPYC).", "single points in four functionals, with PBE0's charges and bond orders, in the DFT code, 2 runs (4 to 9 atoms): 29 to 42 s each on 4 vCPUs (AMD EPYC).", "CCSD(T) in a triple-zeta basis, and MP2 in a quadruple-zeta one, in the DFT code, 2 runs (4 to 13 atoms): 26 to 501 s each on 16 vCPUs (AMD EPYC).", "CCSD(T) in a triple-zeta basis, and MP2 in a quadruple-zeta one, in the DFT code (9 atoms): 10 s on 8 vCPUs (AMD EPYC).", "PBE0-D3(BJ) single points of the two unrelaxed fragments, in the DFT code (4 atoms): 20 s on 4 vCPUs (AMD EPYC)."]}